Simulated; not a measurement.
{"formula": "Zr5Pb3S", "space_group": "P6_3/mcm", "property": "surface energy and work function", "of": {"face": "(0 0 0 1)", "terminations": ["Zr (out of Zr2S), with Zr3Pb3 at 1.52 Å beneath it as cut", "ZrS (out of Zr2S), with Zr3Pb3 at 1.51 Å beneath it as cut"]}, "method": {"name": "r²SCAN on a slab", "program": "dft", "known_error": "In our r²SCAN tests, work functions were 0.2 eV too low on average and up to 0.7 (37 faces of 16 crystals), and five elements' mean surface energies within 21% of measurement; compounds' are untested."}, "notes": ["The surface stress is rough: in our test on one face of a metal, it went from 0.8 to 1.9 N/m with the mesh and the thickness.", "The cut shares one plane's atoms unevenly between the two sides, and a face that ends in a whole plane can have very different values.", "The slab's two sides differ, so its energy and stress are their means, and any pair of numbers is in the order of the terminations.", "The slab is bare and stoichiometric. A learned potential (PET-OMat) chose its cut and starting positions, from which r²SCAN relaxed it, with its middle held. A reconstruction may have been missed, and no other thickness was tried.", "The values leave out spin–orbit coupling."], "values": {"mean_surface_energy_J_per_m2": 1.34, "work_function_eV": [3.29, 3.62], "mean_tensile_surface_stress_averaged_over_directions_N_per_m": 1.3, "outer_atoms_move_out_from_slab_middle_A": [{"Zr": -0.3}, {"Zr": -0.26, "S": -0.01}]}, "structure": {"cell": {"a": 8.649, "c": 6.06}, "sites": [["Zr", "4d", "1/3", "2/3", 0], ["Zr", "6g", 0.2492, 0, 0.25], ["Pb", "6g", 0.6011, 0, 0.25], ["S", "2b", 0, 0, 0]], "relaxed_in": "r²SCAN", "starting_structure": "a calculated one from the Open Quantum Materials Database", "slab": {"atoms": 36, "thickness_A": 12.1, "surface_cell": {"a": 8.65, "b": 8.65, "gamma": 120.0}}}, "ground_state": {"method": "r²SCAN", "program": "dft", "energy_above_hull_meV_per_atom": 0, "magnetic_order": "none"}, "notes_on_the_results": {"notes": ["The cut breaks 21.6 Zr–Zr (3.03 to 3.72 Å), 18.5 Zr–Pb (3.05 to 3.29 Å) and 4.6 Zr–S (2.63 Å) bonds per nm², besides 4.6 Pb–Pb (3.50 Å) contacts, for the two new faces together.", "Another cut of this face gives 1.4 J/m², as the mean of its two sides.", "Another cut of this face gives 1.32 J/m²."]}, "run_times": {"this_property": ["The learned potential PET-OMat, first guess at the structure, which DFT may not use (18 atoms): 10 s on 4 vCPUs (AMD EPYC).", "The learned potential PET-OMat, screening and relaxations of candidate slabs, 3 runs (at most 112 atoms): from 56 s (1 face) to 3.7 min (11 faces) on 16 vCPUs, summing to 5.6 min.", "r²SCAN relaxation in a fixed cell, 5 runs (cell with vacuum): from 31 s (36 atoms, 25 k-points, 5 steps) to 2.8 min (72 atoms, 15 k-points, 6 steps) on 16 vCPUs (AMD EPYC), summing to 7.0 min.", "r²SCAN single point, 9 runs: from 13 s (18 atoms, 539 k-points) to 2.4 min (90 atoms, 24 k-points, cell with vacuum) on 16 vCPUs (AMD EPYC), summing to 10 min.", "Together these used 6.0 vCPU-hours.", "These runs were for 5 cuts of its faces together."]}}